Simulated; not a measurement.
{"formula": "Sc3BSe6", "space_group": "Cmc2_1", "property": "spin–orbit splittings at the band edges", "method": {"name": "r²SCAN with spin–orbit coupling", "program": "dft", "known_error": "In our tests on 11 semiconductors with no atom heavier than tellurium, r²SCAN's split-off energies were typically 5% under the measured ones (in Carrier and Wei, arXiv:cond-mat/0403409), while its gaps are usually too narrow, and its spin splittings have had only one test against measurement (Sakano et al., arXiv:1205.3005)."}, "notes": ["The bands, and so the gap, were made self-consistent with spin–orbit coupling, with no atom moved.", "Coordinates of k are in the reciprocal axes of the conventional cell.", "The remaining notes are on the crystal's structure and ground state.", "The gap in r²SCAN is typically 20 to 30% too narrow, by our tests."], "values": {"r²SCAN_gap_without_the_coupling_eV": 1.34, "r²SCAN_gap_with_the_coupling_eV": 1.28, "valence_top_at": "Γ", "conduction_bottom_at": "near k = (0, 1, 0.13)", "valence_spin_splitting_meV": 0, "valence_spin_splitting_coefficient_α_eV_Å": "under 0.05", "conduction_spin_splitting_meV": 0}, "structure": {"cell": {"a": 10.582, "b": 13.106, "c": 6.249}, "sites": [["Sc", "4a", 0, 0.0942, 0], ["Sc", "8b", 0.1818, 0.4011, 0.1162], ["B", "4a", 0, 0.3003, 0.6602], ["Se", "4a", 0, 0.2899, 0.3312], ["Se", "4a", 0, 0.4479, 0.7885], ["Se", "8b", 0.1554, 0.2353, 0.8133], ["Se", "8b", 0.1643, 0.0381, 0.306]], "relaxed_in": "r²SCAN", "starting_structure": "a calculated one from the Alexandria database"}, "ground_state": {"method": "r²SCAN", "program": "dft", "energy_above_hull_meV_per_atom": 122, "magnetic_order": "none"}, "notes_on_the_results": {"notes": ["Without the coupling, neither edge is a threefold level that lies clear of the other bands, so no split-off energy is given.", "Spins at the valence edge: the band's two branches lie within 1 meV of each other. Near Γ they have no splitting that is linear in k, or one with a coefficient under 0.05 eV Å. The fit gives about 0.046, which is too small to be resolved here.", "Spins at the conduction edge: the band's two branches lie within 1 meV of each other. The edge lies 0.126 Å⁻¹ from the zone-boundary point k = (0, 1, 0), where time reversal makes them meet, and 3.6 meV lower than the band there. That is more than the splitting, so the edge has been moved by something else, and no linear coefficient describes it."]}, "run_times": {"this_property": ["r²SCAN+SOC single point with band energies (20 atoms, 24 k-points, with a search for the band edges over many further k-points): 2.5 min on 16 vCPUs (AMD EPYC)."]}}